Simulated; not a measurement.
{"formula": "Ni2Al5", "space_group": "C2/c", "property": "optical response and colour of a metal", "method": {"name": "r²SCAN", "program": "dft", "known_error": "In our tests on 21 metals, its reflectance near 633 nm missed the measured one by 4 percentage points in the median, but by 19 to 28 in copper, TiN and AuAl₂, and in an earlier test by 38 in VN."}, "notes": ["The spectrum is that of independent particles, without local fields or spin–orbit coupling. The free electrons' damping isn't calculated, but taken as 0.1 eV. The transitions between bands are smeared by 0.1 eV, and their lifetimes, which would smooth peaks and dips, are left out.", "A reflectance is a flat surface's at normal incidence, and the colour is that of its mirror reflection in daylight. They and ε are means over polarisations. The film is free-standing and has that mean ε, and the sunlight is AM1.5G. The sphere is far smaller than the wavelength, and a value for a range is a mean over photon energy.", "The lowest plasmon is taken as the first energy at which ε₁ rises through zero with an ε₂ under 2, or under 5 if that zero is sharp. The strongest peak of energy loss can lie far higher. Over 8 eV ε₁ often grazes zero, so the plasmon can be many eV wide, and another zero could have counted. Its energy hasn't been tested against measurement."], "caution": "The crystal's structure or ground state is in some doubt; see the notes after the results.", "values": {"unscreened_plasma_energy_of_free_electrons_eV": 4.39, "least_unscreened_plasma_energy_over_polarisations_eV": 3.73, "polarisation_of_plasmon_and_onset": "in the direction in which the crystal conducts best", "lowest_plasmon_eV": 17.34, "interband_onset_eV": null, "reflectance_percent": {"450 nm": 63, "550 nm": 64, "633 nm": 63, "650 nm": 63}, "permittivity_at_633_nm": {"ε1": -0.77, "ε2": 36}, "interband_ε2": {"0.5 eV": 65, "0.75 eV": 47, "1 eV": 40, "1.25 eV": 38, "1.5 eV": 34, "2 eV": 35, "3 eV": 19, "5 eV": 8.4}, "plasmonic_quality_−ε1/ε2_at_633_nm": 0.02, "colour_CIELAB": {"L*": 84, "a*": 0, "b*": 1, "C*": 1}, "sunlight_absorbed_by_an_opaque_piece_percent": 36, "daylight_through_a_10_nm_film_percent": 13, "width_of_hyperbolic_range_eV": 0.0, "absorption_of_a_small_sphere_in_water_um2_per_um3": {"400 to 700 nm": 10, "700 to 1350 nm": 3.7}, "mean_interband_ε2_from_800_to_2500_nm": 43}, "structure": {"cell": {"a": 12.717, "b": 4.695, "c": 6.797, "beta": 102.52}, "sites": [["Ni", "8f", 0.1064, 0.1799, 0.0781], ["Al", "4e", 0, 0.8568, 0.25], ["Al", "8f", 0.0883, 0.3426, 0.4306], ["Al", "8f", 0.2184, 0.1141, 0.8223]], "relaxed_in": "r²SCAN", "starting_structure": "a calculated one from the Alexandria database"}, "ground_state": {"method": "r²SCAN", "program": "dft", "energy_above_hull_meV_per_atom": 46, "magnetic_order": "none"}, "notes_on_the_results": {"notes": ["The free electrons' plasma energy is 4.39 eV (5.0 at 6° from a, 4.3 along b and 3.7 nearly perpendicular to the ab plane). The plasmon is given for light polarised in the direction in which the crystal conducts best. That polarisation's ε₁ first rises through zero at 1.52 eV, but with an ε₂ of 29 that is too damped to count as a plasmon. The lowest zero that is sharp, or has little loss, is the plasmon at 17.34 eV.", "For light polarised in the direction in which the crystal conducts best, the ε₂ of the transitions between bands is already over 1 at 0.3 eV, the lowest energy that is looked at, so no onset is given. A clear window, in which it stays under 1 just above the plasmon, is looked for only where the plasmon lies under 5 eV.", "At 633 nm, by axis, ε is −5.6 + 38i perpendicular to the bc plane, −2.3 + 33i along b and 5.5 + 36i along c. Depending on the polarisation, the reflectance runs from 61 to 66%, a contrast of 5 points.", "The absorption of a small sphere of it in water has no strong, clear peak between 0.5 and 5 eV, but rises to 58 μm² per μm³ by 5 eV. The sphere's plasmon needs ε₁ near −3.5 and a small ε₂.", "From 0.63 eV to 2.19 eV, ε₁ is negative for one polarisation and positive for another. But to count as hyperbolic it has to be larger in size than ε₂ in both, and no such range is 0.05 eV wide. Within that stretch it comes nearest at 0.95 eV, where ε is −17 + 40i at 16° from a and 15 + 37i at 28° from c.", "The remaining notes are on the crystal's structure and ground state.", "Another structure of this formula, one built by analogy with a form of Co₂Al₅, in space group P6_3/mmc, lies 14 meV per atom below the crystal."]}, "run_times": {"this_property": ["r²SCAN single point with independent-particle optics (14 atoms, 360 k-points, 180-point k-mesh for the optics, 134 bands, k·p interpolation between the k-points): 49 s on 16 vCPUs (AMD EPYC)."]}}